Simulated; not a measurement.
{"formula": "C6H10Cu2N20", "space_group": "P2_1/c", "property": "orbital make-up of the electronic states", "method": {"name": "r²SCAN+rVV10, with Löwdin's projections of the states", "program": "our DFT code", "known_error": "In our tests on 61 crystals, our DFT code and VASP agreed within 0.05 eV on a centre and 1 point on a share nine times in ten, but another choice of orbitals often changes a share by 10 to 60% of itself, and typically moves a centre by 0.1 eV, or by 0.3 for an early metal's d and 0.7 for a metal's p."}, "notes": ["Our DFT code projects the states on free atoms' orbitals, made orthogonal by Löwdin's method, and our own script averages over energy, so counts and shares are approximate.", "A shell's centre is the mean energy of the middle 80% of its filled states, over all its element's atoms, and its marks are the means around their 10% and 90% points. Its count includes its share of the bonds, so a formally empty shell has one too.", "What a shell has below the lowest energy that is counted, as in the 2s bands of N, O and F, is left out, so its count can be short.", "Energies are from the valence-band top, and states are counted down to −12 eV. A shell may have gaps between its marks, so its centre is a mean and needn't be a level. Weight in a distant band can pull a mark far out, and the centre too.", "The shares of the highest filled and the lowest empty state are means over any states that are degenerate with them. Those within 0.3 eV can differ, since a flatter band nearby can outweigh that state.", "The rest of the states lies in shells that aren't named, such as most elements' outer s, or in no orbital, as between the atoms. Most metals' empty p shells aren't projected on, so their neighbours' counts and shares take in part of that weight.", "The remaining notes are on the crystal's structure and ground state.", "r²SCAN makes azides too stable beside N₂. So an azide can seem stable though the real one would release energy by giving off N₂.", "Without a U, the gap in r²SCAN+rVV10 of a compound with moments on an open d shell can be several times too narrow.", "r²SCAN+rVV10 can choose the wrong magnetic order, or give one to a crystal that really has none."], "caution": "The crystal's structure or ground state is in some doubt; see the notes after the results.", "structure": {"cell": {"a": 11.931, "b": 6.164, "c": 10.721, "beta": 96.7}, "sites": [["Cu", "4e", 0.0522, 0.0441, 0.3756], ["C", "4e", 0.2238, 0.0904, 0.2029], ["C", "4e", 0.3969, 0.1421, 0.0964], ["C", "4e", 0.4758, 0.5338, 0.5599], ["N", "4e", 0.0163, 0.6679, 0.2886], ["N", "4e", 0.0657, 0.5415, 0.3594], ["N", "4e", 0.0953, 0.5648, 0.0512], ["N", "4e", 0.1134, 0.079, 0.9293], ["N", "4e", 0.1857, 0.5755, 0.1147], ["N", "4e", 0.2025, 0.0242, 0.3147], ["N", "4e", 0.2702, 0.5861, 0.1771], ["N", "4e", 0.3024, 0.5305, 0.8795], ["N", "4e", 0.3343, 0.0773, 0.1995], ["N", "4e", 0.3825, 0.0018, 0.3106], ["H", "4e", 0.1631, 0.1421, 0.1263], ["H", "4e", 0.3324, 0.1794, 0.0187], ["H", "4e", 0.4299, 0.6872, 0.5455], ["H", "4e", 0.4426, 0.2912, 0.124], ["H", "4e", 0.4559, 0.0574, 0.864]], "relaxed_in": "r²SCAN+rVV10", "starting_structure": "a measured one from the Crystallography Open Database"}, "values": {"filled_shells": {"Cu 3d": {"electrons_per_atom": 9.3, "centre_eV": -2.53, "lower_mark_eV": -4.8, "upper_mark_eV": -1.0}, "C 2p": {"electrons_per_atom": 2.7, "centre_eV": -5.85, "lower_mark_eV": -9.4, "upper_mark_eV": -3.0}, "N 2p": {"electrons_per_atom": 3.0, "centre_eV": -5.26, "lower_mark_eV": -8.6, "upper_mark_eV": -1.2}, "H 1s": {"electrons_per_atom": 0.7, "centre_eV": -6.16, "lower_mark_eV": -10.0, "upper_mark_eV": -3.2}}, "shares_within_0.3_eV_of_the_valence_band_top_percent": {"N 2p": 59, "Cu 3d": 36, "the rest": 5}, "shares_within_0.3_eV_of_the_conduction_band_bottom_percent": {"Cu 3d": 49, "N 2p": 43, "the rest": 8}, "shares_of_the_highest_filled_state_percent": {"N 2p": 53, "Cu 3d": 42, "the rest": 5}, "shares_of_the_lowest_empty_state_percent": {"Cu 3d": 50, "N 2p": 41, "the rest": 8}}, "ground_state": {"method": "r²SCAN+rVV10", "program": "our DFT code", "energy_above_hull_meV_per_atom": 403, "magnetic_order": "antiferromagnetic", "kind_of_order_is_decided_in_this_method": false}, "notes_on_the_results": {"notes": ["The remaining notes are on the crystal's structure and ground state.", "The magnetic order is undecided, since the lowest states are too close to rank with confidence.", "The gap depends on the order: in r²SCAN+rVV10 and on the same k-points, another state, with a net moment of 1.0 μB per formula unit, has a gap that is 0.11 eV narrower."]}, "run_times": {"this_property": ["Our DFT code, r²SCAN+rVV10 single point with density of states (76 atoms, 45 k-points, 270-point k-mesh for the density of states, spin-polarised): 21 min on 16 vCPUs (AMD EPYC)."]}}